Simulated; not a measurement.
{"material": "amorphous LaSmO₃ on GaN", "family": "amorphous insulators on GaN and silicon carbide", "design": {"channel": "GaN", "host": "Sm", "guest": "La", "share": 0.5, "nitrogen": 0}, "what": "one periodic stack of amorphous LaSmO₃ and GaN(0001), with two interfaces", "formula": "Ga120La19Sm19H18N120O66", "method": "Quenched from the melt with the learned potential PET-MAD, and partly relaxed in r²SCAN (our DFT code) with the channel's inner planes held. The barriers use this stack's line-up, HSE06 edges for the channel, and dielectric-dependent PBE0 edges for the vibrating glass. The channel is two mirrored halves, whose backs are capped with hydrogen and face each other across a gap.", "check_against_measurements": {"summary": "Barriers for holes were compared with 18 photoemission values from three groups, mostly of simple oxides on GaN. A change of insulator within one group's values was 0.63 eV off, against 1.03 eV for predicting no change, but among the metal oxides alone it was hardly better than predicting no change. Barriers for electrons failed the same check (1.6 eV off, no better than no change), and oxynitrides, the interface's own dipole and the other properties are unchecked.", "properties": {"barrier for holes": {"bar": "missed, with an error in a change of 0.63 eV, where 0.5 was allowed and predicting no change gives 1.03", "least_change_taken_as_resolved": "0.65 eV"}}, "failed": {"barrier for electrons": "an error in a change of 1.63 eV, against a bar of 0.50 and 1.60 for predicting no change"}}, "known_limit": "Against 12 measured cases on GaN and SiC, ten of this method's conduction edges were within about 0.8 eV, as often high as low. MgO's was about 3 eV too low, and that of an oxide of Al and Ti 1.5 eV too high. So a change in the barrier for electrons between insulators was no better than predicting none. Where our DFT code holds a lanthanide's 4f shell in the core, it uses pslibrary's PAW files with an added f projector. That projector was set by agreement with VASP, so a repeat in VASP isn't wholly independent.", "caveats": ["The learned potential treated Sm as Y. DFT has Sm with its 4f shell in the core, so the edges leave out any 4f levels.", "By our own rule, a cell is partly crystallised if its cations' strongest Bragg peak is over half a perfect crystal's. Glassy ones have 0.15 to 0.4 of it, and some lie between.", "The hybrid's gaps of these glasses can miss those of real films by about 2 eV either way. Silica's is 9.9 eV against a measured 8.9 (Afanas'ev and Stesmans, 2000), and MgO's barriers on GaN are 2.3 eV for holes and 0.1 for electrons, against a measured 1.2 and 2.8 (Supardan and colleagues, 2019)."], "against_photoemission": "This very pair wasn't compared. In the check's La₂O₃ on GaN, the barrier for holes is 0.97 eV below one group's measured value. This design may miss by another amount.", "quench_ps": 13.8, "partly_crystallised": false, "strongest_bragg_peak_of_the_cations": 0.315, "barriers_ev": {"electrons": 1.674, "holes": 0.464}, "r2scan_gap_at_one_k_point_ev": 2.346, "largest_force_left_ev_angstrom": 0.328, "structure_from_learned_potential": {"lattice_angstrom": [[9.567, 5.524, 0.0], [-9.567, 5.524, 0.0], [0.0, 0.0, 46.509]], "sites_fractional": [["Ga", 0.0019, 0.5023, 0.6044], ["Ga", 0.1654, 0.834, 0.6034], ["Ga", 0.9995, 0.9992, 0.5934], ["Ga", 0.1684, 0.339, 0.6065], ["Ga", 0.3313, 0.6854, 0.5993], ["Ga", 0.3305, 0.1651, 0.605], ["Ga", 0.4995, 0.5056, 0.6062], ["Ga", 0.6611, 0.8308, 0.6043], ["Ga", 0.5028, 0.0008, 0.6036], ["Ga", 0.6662, 0.3339, 0.5963], ["Ga", 0.8334, 0.6718, 0.6061], ["Ga", 0.8391, 0.1655, 0.6045], ["N", 0.1561, 0.6671, 0.5872], ["N", 0.3354, 0.0025, 0.5898], ["N", 0.1672, 0.1712, 0.59], ["N", 0.3334, 0.5083, 0.5913], ["N", 0.5068, 0.8418, 0.5873], ["N", 0.4974, 0.3354, 0.591], ["N", 0.6661, 0.6662, 0.5905], ["N", 0.8298, 0.9969, 0.5889], ["N", 0.6735, 0.1697, 0.5895], ["N", 0.8333, 0.5039, 0.5908], ["N", 0.9959, 0.8306, 0.588], ["N", 0.0014, 0.3344, 0.5904], ["Ga", 0.1649, 0.6665, 0.5464], ["Ga", 0.3337, 0.9999, 0.548], ["Ga", 0.1693, 0.1701, 0.5469], ["Ga", 0.3335, 0.501, 0.5485], ["Ga", 0.5014, 0.8347, 0.5464], ["Ga", 0.4981, 0.3341, 0.5474], ["Ga", 0.6667, 0.6665, 0.5484], ["Ga", 0.83, 0.9992, 0.5465], ["Ga", 0.6674, 0.1652, 0.5469], ["Ga", 0.8358, 0.5028, 0.5475], ["Ga", 0.9995, 0.8302, 0.5462], ["Ga", 0.0007, 0.3337, 0.5483], ["N", 0.0, 0.5, 0.5337], ["N", 0.1667, 0.8333, 0.5337], ["N", 0.0, 0.0, 0.5337], ["N", 0.1667, 0.3333, 0.5337], ["N", 0.3333, 0.6667, 0.5337], ["N", 0.3333, 0.1667, 0.5337], ["N", 0.5, 0.5, 0.5337], ["N", 0.6667, 0.8333, 0.5337], ["N", 0.5, 0.0, 0.5337], ["N", 0.6667, 0.3333, 0.5337], ["N", 0.8333, 0.6667, 0.5337], ["N", 0.8333, 0.1667, 0.5337], ["Ga", 0.0, 0.5, 0.4916], ["Ga", 0.1667, 0.8333, 0.4916], ["Ga", 0.0, 0.0, 0.4916], ["Ga", 0.1667, 0.3333, 0.4916], ["Ga", 0.3333, 0.6667, 0.4916], ["Ga", 0.3333, 0.1667, 0.4916], ["Ga", 0.5, 0.5, 0.4916], ["Ga", 0.6667, 0.8333, 0.4916], ["Ga", 0.5, 0.0, 0.4916], ["Ga", 0.6667, 0.3333, 0.4916], ["Ga", 0.8333, 0.6667, 0.4916], ["Ga", 0.8333, 0.1667, 0.4916], ["N", 0.1667, 0.6667, 0.4778], ["N", 0.3333, 1.0, 0.4778], ["N", 0.1667, 0.1667, 0.4778], ["N", 0.3333, 0.5, 0.4778], ["N", 0.5, 0.8333, 0.4778], ["N", 0.5, 0.3333, 0.4778], ["N", 0.6667, 0.6667, 0.4778], ["N", 0.8333, 1.0, 0.4778], ["N", 0.6667, 0.1667, 0.4778], ["N", 0.8333, 0.5, 0.4778], ["N", 0.0, 0.8333, 0.4778], ["N", 1.0, 0.3333, 0.4778], ["Ga", 0.1667, 0.6667, 0.4357], ["Ga", 0.3333, 1.0, 0.4357], ["Ga", 0.1667, 0.1667, 0.4357], ["Ga", 0.3333, 0.5, 0.4357], ["Ga", 0.5, 0.8333, 0.4357], ["Ga", 0.5, 0.3333, 0.4357], ["Ga", 0.6667, 0.6667, 0.4357], ["Ga", 0.8333, 1.0, 0.4357], ["Ga", 0.6667, 0.1667, 0.4357], ["Ga", 0.8333, 0.5, 0.4357], ["Ga", 0.0, 0.8333, 0.4357], ["Ga", 1.0, 0.3333, 0.4357], ["N", 0.0, 0.5, 0.422], ["N", 0.1667, 0.8333, 0.422], ["N", 0.0, 0.0, 0.422], ["N", 0.1667, 0.3333, 0.422], ["N", 0.3333, 0.6667, 0.422], ["N", 0.3333, 0.1667, 0.422], ["N", 0.5, 0.5, 0.422], ["N", 0.6667, 0.8333, 0.422], ["N", 0.5, 0.0, 0.422], ["N", 0.6667, 0.3333, 0.422], ["N", 0.8333, 0.6667, 0.422], ["N", 0.8333, 0.1667, 0.422], ["Ga", 0.0, 0.5, 0.3799], ["Ga", 0.1667, 0.8333, 0.3799], ["Ga", 0.0, 0.0, 0.3799], ["Ga", 0.1667, 0.3333, 0.3799], ["Ga", 0.3333, 0.6667, 0.3799], ["Ga", 0.3333, 0.1667, 0.3799], ["Ga", 0.5, 0.5, 0.3799], ["Ga", 0.6667, 0.8333, 0.3799], ["Ga", 0.5, 0.0, 0.3799], ["Ga", 0.6667, 0.3333, 0.3799], ["Ga", 0.8333, 0.6667, 0.3799], ["Ga", 0.8333, 0.1667, 0.3799], ["N", 0.1667, 0.6667, 0.3661], ["N", 0.3333, 1.0, 0.3661], ["N", 0.1667, 0.1667, 0.3661], ["N", 0.3333, 0.5, 0.3661], ["N", 0.5, 0.8333, 0.3661], ["N", 0.5, 0.3333, 0.3661], ["N", 0.6667, 0.6667, 0.3661], ["N", 0.8333, 1.0, 0.3661], ["N", 0.6667, 0.1667, 0.3661], ["N", 0.8333, 0.5, 0.3661], ["N", 0.0, 0.8333, 0.3661], ["N", 1.0, 0.3333, 0.3661], ["H", 0.3333, 1.0, 0.3442], ["H", 0.1667, 0.1667, 0.3442], ["H", 0.3333, 0.5, 0.3442], ["H", 0.5, 0.8333, 0.3442], ["H", 0.6667, 0.6667, 0.3442], ["H", 0.6667, 0.1667, 0.3442], ["H", 0.8333, 0.5, 0.3442], ["H", 0.0, 0.8333, 0.3442], ["H", 1.0, 0.3333, 0.3442], ["Ga", 0.9991, 0.4995, 0.0077], ["Ga", 0.1698, 0.8339, 0.9973], ["Ga", 0.0051, 0.0021, 0.9992], ["Ga", 0.1751, 0.3341, 0.9998], ["Ga", 0.3334, 0.6654, 0.9989], ["Ga", 0.3386, 0.1673, 0.9976], ["Ga", 0.5106, 0.4953, 0.0007], ["Ga", 0.6585, 0.8187, 0.9985], ["Ga", 0.5093, 0.9972, 0.9968], ["Ga", 0.6779, 0.3333, 0.9989], ["Ga", 0.8381, 0.6699, 0.0009], ["Ga", 0.8332, 0.1614, 0.0082], ["N", 0.1669, 0.6669, 0.0137], ["N", 0.3396, 0.9982, 0.011], ["N", 0.1715, 0.1671, 0.0138], ["N", 0.3411, 0.5014, 0.0132], ["N", 0.4988, 0.8307, 0.0134], ["N", 0.5073, 0.326, 0.0137], ["N", 0.6712, 0.6638, 0.0151], ["N", 0.8309, 0.9921, 0.0126], ["N", 0.6679, 0.1637, 0.0143], ["N", 0.8352, 0.5021, 0.0155], ["N", 0.0069, 0.8369, 0.0135], ["N", 0.0029, 0.3318, 0.0133], ["Ga", 0.1693, 0.6698, 0.0564], ["Ga", 0.3345, 0.0002, 0.0542], ["Ga", 0.1681, 0.1663, 0.0555], ["Ga", 0.3354, 0.5011, 0.0554], ["Ga", 0.5001, 0.8337, 0.0552], ["Ga", 0.5002, 0.3317, 0.0555], ["Ga", 0.6668, 0.6661, 0.0562], ["Ga", 0.8328, 0.9957, 0.0562], ["Ga", 0.6637, 0.166, 0.0566], ["Ga", 0.8313, 0.5003, 0.0572], ["Ga", 0.0016, 0.8338, 0.0554], ["Ga", 0.0022, 0.3334, 0.0575], ["N", 0.0, 0.5, 0.0696], ["N", 0.1667, 0.8333, 0.0696], ["N", 0.0, 0.0, 0.0696], ["N", 0.1667, 0.3333, 0.0696], ["N", 0.3333, 0.6667, 0.0696], ["N", 0.3333, 0.1667, 0.0696], ["N", 0.5, 0.5, 0.0696], ["N", 0.6667, 0.8333, 0.0696], ["N", 0.5, 0.0, 0.0696], ["N", 0.6667, 0.3333, 0.0696], ["N", 0.8333, 0.6667, 0.0696], ["N", 0.8333, 0.1667, 0.0696], ["Ga", 0.0, 0.5, 0.1117], ["Ga", 0.1667, 0.8333, 0.1117], ["Ga", 0.0, 0.0, 0.1117], ["Ga", 0.1667, 0.3333, 0.1117], ["Ga", 0.3333, 0.6667, 0.1117], ["Ga", 0.3333, 0.1667, 0.1117], ["Ga", 0.5, 0.5, 0.1117], ["Ga", 0.6667, 0.8333, 0.1117], ["Ga", 0.5, 0.0, 0.1117], ["Ga", 0.6667, 0.3333, 0.1117], ["Ga", 0.8333, 0.6667, 0.1117], ["Ga", 0.8333, 0.1667, 0.1117], ["N", 0.1667, 0.6667, 0.1254], ["N", 0.3333, 1.0, 0.1254], ["N", 0.1667, 0.1667, 0.1254], ["N", 0.3333, 0.5, 0.1254], ["N", 0.5, 0.8333, 0.1254], ["N", 0.5, 0.3333, 0.1254], ["N", 0.6667, 0.6667, 0.1254], ["N", 0.8333, 1.0, 0.1254], ["N", 0.6667, 0.1667, 0.1254], ["N", 0.8333, 0.5, 0.1254], ["N", 0.0, 0.8333, 0.1254], ["N", 1.0, 0.3333, 0.1254], ["Ga", 0.1667, 0.6667, 0.1675], ["Ga", 0.3333, 1.0, 0.1675], ["Ga", 0.1667, 0.1667, 0.1675], ["Ga", 0.3333, 0.5, 0.1675], ["Ga", 0.5, 0.8333, 0.1675], ["Ga", 0.5, 0.3333, 0.1675], ["Ga", 0.6667, 0.6667, 0.1675], ["Ga", 0.8333, 1.0, 0.1675], ["Ga", 0.6667, 0.1667, 0.1675], ["Ga", 0.8333, 0.5, 0.1675], ["Ga", 0.0, 0.8333, 0.1675], ["Ga", 1.0, 0.3333, 0.1675], ["N", 0.0, 0.5, 0.1813], ["N", 0.1667, 0.8333, 0.1813], ["N", 0.0, 0.0, 0.1813], ["N", 0.1667, 0.3333, 0.1813], ["N", 0.3333, 0.6667, 0.1813], ["N", 0.3333, 0.1667, 0.1813], ["N", 0.5, 0.5, 0.1813], ["N", 0.6667, 0.8333, 0.1813], ["N", 0.5, 0.0, 0.1813], ["N", 0.6667, 0.3333, 0.1813], ["N", 0.8333, 0.6667, 0.1813], ["N", 0.8333, 0.1667, 0.1813], ["Ga", 0.0, 0.5, 0.2234], ["Ga", 0.1667, 0.8333, 0.2234], ["Ga", 0.0, 0.0, 0.2234], ["Ga", 0.1667, 0.3333, 0.2234], ["Ga", 0.3333, 0.6667, 0.2234], ["Ga", 0.3333, 0.1667, 0.2234], ["Ga", 0.5, 0.5, 0.2234], ["Ga", 0.6667, 0.8333, 0.2234], ["Ga", 0.5, 0.0, 0.2234], ["Ga", 0.6667, 0.3333, 0.2234], ["Ga", 0.8333, 0.6667, 0.2234], ["Ga", 0.8333, 0.1667, 0.2234], ["N", 0.1667, 0.6667, 0.2371], ["N", 0.3333, 1.0, 0.2371], ["N", 0.1667, 0.1667, 0.2371], ["N", 0.3333, 0.5, 0.2371], ["N", 0.5, 0.8333, 0.2371], ["N", 0.5, 0.3333, 0.2371], ["N", 0.6667, 0.6667, 0.2371], ["N", 0.8333, 1.0, 0.2371], ["N", 0.6667, 0.1667, 0.2371], ["N", 0.8333, 0.5, 0.2371], ["N", 0.0, 0.8333, 0.2371], ["N", 1.0, 0.3333, 0.2371], ["H", 0.3333, 1.0, 0.2591], ["H", 0.1667, 0.1667, 0.2591], ["H", 0.3333, 0.5, 0.2591], ["H", 0.5, 0.8333, 0.2591], ["H", 0.6667, 0.6667, 0.2591], ["H", 0.6667, 0.1667, 0.2591], ["H", 0.8333, 0.5, 0.2591], ["H", 0.0, 0.8333, 0.2591], ["H", 1.0, 0.3333, 0.2591], ["O", 0.5863, 0.6167, 0.9058], ["O", 0.6905, 0.3106, 0.9051], ["La", 0.3893, 0.0277, 0.9279], ["Sm", 0.0519, 0.1331, 0.8097], ["La", 0.6943, 0.3379, 0.7252], ["O", 0.552, 0.0115, 0.9576], ["O", 0.5714, 0.8315, 0.7602], ["Sm", 0.9375, 0.6909, 0.7597], ["O", 0.8454, 0.4417, 0.8364], ["O", 0.5225, 0.3345, 0.8485], ["O", 0.7203, 0.6304, 0.8366], ["O", 0.8536, 0.2223, 0.8725], ["O", 0.3305, 0.1643, 0.9579], ["O", 0.1622, 0.4931, 0.6992], ["O", 0.0106, 0.1887, 0.767], ["O", 0.5986, 0.4945, 0.7061], ["La", 0.6722, 0.0175, 0.6747], ["O", 0.1663, 0.828, 0.9568], ["O", 0.5659, 0.5061, 0.7819], ["O", 0.9075, 0.603, 0.7165], ["Sm", 0.169, 0.1787, 0.933], ["O", 0.1772, 0.0136, 0.9082], ["O", 0.1981, 0.8999, 0.8464], ["La", 0.8931, 0.3236, 0.7892], ["O", 0.7826, 0.7635, 0.7612], ["O", 0.654, 0.1946, 0.8117], ["O", 0.3479, 0.8008, 0.9075], ["Sm", 0.3828, 0.848, 0.8594], ["O", 0.0933, 0.9275, 0.7626], ["O", 0.1008, 0.5003, 0.7628], ["La", 0.0306, 0.6841, 0.6762], ["Sm", 0.5212, 0.5229, 0.8633], ["Sm", 0.6729, 0.4294, 0.8099], ["La", 0.3331, 0.6096, 0.6636], ["Sm", 0.572, 0.6243, 0.7415], ["La", 0.1077, 0.3777, 0.8687], ["La", 0.8398, 0.9932, 0.7432], ["O", 0.2979, 0.3524, 0.8959], ["O", 0.7541, 0.3513, 0.9629], ["O", 0.7982, 0.4551, 0.7703], ["O", 0.3493, 0.5084, 0.7558], ["O", 0.1761, 0.3436, 0.646], ["O", 0.4972, 0.6904, 0.7009], ["O", 0.1427, 0.9567, 0.6937], ["Sm", 0.997, 0.8406, 0.934], ["O", 0.4976, 0.5125, 0.6461], ["O", 0.0091, 0.0127, 0.96], ["La", 0.2851, 0.1307, 0.8616], ["O", 0.3355, 0.9042, 0.7557], ["O", 0.1805, 0.3387, 0.9609], ["O", 0.7414, 0.1498, 0.7525], ["La", 0.7051, 0.498, 0.9307], ["Sm", 0.5471, 0.0319, 0.7776], ["La", 0.6461, 0.7562, 0.8074], ["Sm", 0.1515, 0.6522, 0.9269], ["O", 0.2567, 0.1465, 0.8082], ["O", 0.8634, 0.1379, 0.6429], ["O", 0.5357, 0.0441, 0.6419], ["Sm", 0.8285, 0.0208, 0.8655], ["O", 0.2863, 0.7948, 0.6917], ["Sm", 0.6764, 0.6838, 0.6729], ["O", 0.8089, 0.8968, 0.6938], ["O", 0.1793, 0.6185, 0.8541], ["O", 0.0565, 0.4315, 0.9149], ["Sm", 0.988, 0.3305, 0.6715], ["O", 0.0114, 0.5058, 0.6437], ["O", 0.4496, 0.1531, 0.6971], ["O", 0.0955, 0.352, 0.8181], ["O", 0.6097, 0.7594, 0.962], ["O", 0.8302, 0.9817, 0.8165], ["Sm", 0.376, 0.3124, 0.7741], ["O", 0.4569, 0.0647, 0.8772], ["O", 0.3237, 0.7614, 0.6341], ["O", 0.9693, 0.6674, 0.9062], ["La", 0.5985, 0.8559, 0.9213], ["O", 0.6393, 0.8232, 0.6432], ["Sm", 0.2223, 0.9143, 0.7987], ["La", 0.2428, 0.5937, 0.8046], ["O", 0.8403, 0.6872, 0.6456], ["O", 0.0636, 0.1347, 0.8577], ["La", 0.8364, 0.2502, 0.9265], ["La", 0.0211, 0.0288, 0.6687], ["Sm", 0.6659, 0.2385, 0.86], ["O", 0.5233, 0.4652, 0.9622], ["O", 0.3954, 0.8604, 0.8112], ["La", 0.3225, 0.7112, 0.7336], ["O", 0.8255, 0.0264, 0.9138], ["O", 0.4805, 0.1976, 0.7617], ["O", 0.2921, 0.6457, 0.9605], ["O", 0.0588, 0.6993, 0.8007], ["La", 0.3951, 0.321, 0.6825], ["Sm", 0.2751, 0.0416, 0.7321], ["La", 0.3856, 0.5221, 0.9377], ["O", 0.014, 0.1794, 0.7013], ["La", 0.9879, 0.6661, 0.8514], ["O", 0.4276, 0.5923, 0.8314], ["Sm", 0.1431, 0.3518, 0.7356], ["Sm", 0.3344, 0.9805, 0.6637], ["O", 0.2829, 0.2525, 0.7306], ["O", 0.8515, 0.6725, 0.962], ["O", 0.3175, 0.1629, 0.644], ["O", 0.1341, 0.8676, 0.6401], ["O", 0.6006, 0.8777, 0.8674], ["O", 0.7808, 0.2509, 0.6909]]}, "structure_after_r2scan": {"lattice_angstrom": [[9.567, 5.524, 0.0], [-9.567, 5.524, 0.0], [0.0, 0.0, 46.509]], "sites_fractional": [["Ga", 0.9977, 0.5008, 0.6031], ["Ga", 0.164, 0.8323, 0.6035], ["Ga", 0.9996, 0.9997, 0.5937], ["Ga", 0.1698, 0.3436, 0.6058], ["Ga", 0.3306, 0.6842, 0.5995], ["Ga", 0.3274, 0.1659, 0.6049], ["Ga", 0.4996, 0.5054, 0.6072], ["Ga", 0.6602, 0.8284, 0.605], ["Ga", 0.5025, 0.0011, 0.6034], ["Ga", 0.6652, 0.3325, 0.5971], ["Ga", 0.8328, 0.6714, 0.6059], ["Ga", 0.8369, 0.1619, 0.6041], ["N", 0.1556, 0.6662, 0.587], ["N", 0.3337, 0.0027, 0.59], ["N", 0.1657, 0.1731, 0.5895], ["N", 0.3363, 0.5106, 0.5908], ["N", 0.5067, 0.8416, 0.5875], ["N", 0.4964, 0.3347, 0.5912], ["N", 0.665, 0.665, 0.5906], ["N", 0.8284, 0.994, 0.5887], ["N", 0.6734, 0.1697, 0.5891], ["N", 0.8302, 0.5033, 0.59], ["N", 0.996, 0.8311, 0.5878], ["N", 0.9992, 0.3329, 0.5901], ["Ga", 0.165, 0.6666, 0.5464], ["Ga", 0.3335, 1.0, 0.5482], ["Ga", 0.1689, 0.1702, 0.547], ["Ga", 0.3344, 0.5015, 0.5485], ["Ga", 0.5019, 0.8349, 0.5468], ["Ga", 0.4982, 0.3344, 0.5478], ["Ga", 0.6664, 0.6664, 0.5487], ["Ga", 0.8297, 0.9986, 0.5467], ["Ga", 0.6675, 0.1655, 0.547], ["Ga", 0.8348, 0.5024, 0.5475], ["Ga", 0.9993, 0.8303, 0.5464], ["Ga", 0.0004, 0.3334, 0.5483], ["N", 0.0, 0.5, 0.5337], ["N", 0.1667, 0.8333, 0.5337], ["N", 0.0, 0.0, 0.5337], ["N", 0.1667, 0.3333, 0.5337], ["N", 0.3333, 0.6667, 0.5337], ["N", 0.3333, 0.1667, 0.5337], ["N", 0.5, 0.5, 0.5337], ["N", 0.6667, 0.8333, 0.5337], ["N", 0.5, 0.0, 0.5337], ["N", 0.6667, 0.3333, 0.5337], ["N", 0.8333, 0.6667, 0.5337], ["N", 0.8333, 0.1667, 0.5337], ["Ga", 0.0, 0.5, 0.4916], ["Ga", 0.1667, 0.8333, 0.4916], ["Ga", 0.0, 0.0, 0.4916], ["Ga", 0.1667, 0.3333, 0.4916], ["Ga", 0.3333, 0.6667, 0.4916], ["Ga", 0.3333, 0.1667, 0.4916], ["Ga", 0.5, 0.5, 0.4916], ["Ga", 0.6667, 0.8333, 0.4916], ["Ga", 0.5, 0.0, 0.4916], ["Ga", 0.6667, 0.3333, 0.4916], ["Ga", 0.8333, 0.6667, 0.4916], ["Ga", 0.8333, 0.1667, 0.4916], ["N", 0.1667, 0.6667, 0.4778], ["N", 0.3333, 1.0, 0.4778], ["N", 0.1667, 0.1667, 0.4778], ["N", 0.3333, 0.5, 0.4778], ["N", 0.5, 0.8333, 0.4778], ["N", 0.5, 0.3333, 0.4778], ["N", 0.6667, 0.6667, 0.4778], ["N", 0.8333, 1.0, 0.4778], ["N", 0.6667, 0.1667, 0.4778], ["N", 0.8333, 0.5, 0.4778], ["N", 0.0, 0.8333, 0.4778], ["N", 1.0, 0.3333, 0.4778], ["Ga", 0.1667, 0.6667, 0.4357], ["Ga", 0.3333, 1.0, 0.4357], ["Ga", 0.1667, 0.1667, 0.4357], ["Ga", 0.3333, 0.5, 0.4357], ["Ga", 0.5, 0.8333, 0.4357], ["Ga", 0.5, 0.3333, 0.4357], ["Ga", 0.6667, 0.6667, 0.4357], ["Ga", 0.8333, 1.0, 0.4357], ["Ga", 0.6667, 0.1667, 0.4357], ["Ga", 0.8333, 0.5, 0.4357], ["Ga", 0.0, 0.8333, 0.4357], ["Ga", 1.0, 0.3333, 0.4357], ["N", 0.0, 0.5, 0.422], ["N", 0.1667, 0.8333, 0.422], ["N", 0.0, 0.0, 0.422], ["N", 0.1667, 0.3333, 0.422], ["N", 0.3333, 0.6667, 0.422], ["N", 0.3333, 0.1667, 0.422], ["N", 0.5, 0.5, 0.422], ["N", 0.6667, 0.8333, 0.422], ["N", 0.5, 0.0, 0.422], ["N", 0.6667, 0.3333, 0.422], ["N", 0.8333, 0.6667, 0.422], ["N", 0.8333, 0.1667, 0.422], ["Ga", 0.0, 0.5, 0.3799], ["Ga", 0.1667, 0.8333, 0.3799], ["Ga", 0.0, 0.0, 0.3799], ["Ga", 0.1667, 0.3333, 0.3799], ["Ga", 0.3333, 0.6667, 0.3799], ["Ga", 0.3333, 0.1667, 0.3799], ["Ga", 0.5, 0.5, 0.3799], ["Ga", 0.6667, 0.8333, 0.3799], ["Ga", 0.5, 0.0, 0.3799], ["Ga", 0.6667, 0.3333, 0.3799], ["Ga", 0.8333, 0.6667, 0.3799], ["Ga", 0.8333, 0.1667, 0.3799], ["N", 0.1667, 0.6667, 0.3661], ["N", 0.3333, 1.0, 0.3661], ["N", 0.1667, 0.1667, 0.3661], ["N", 0.3333, 0.5, 0.3661], ["N", 0.5, 0.8333, 0.3661], ["N", 0.5, 0.3333, 0.3661], ["N", 0.6667, 0.6667, 0.3661], ["N", 0.8333, 1.0, 0.3661], ["N", 0.6667, 0.1667, 0.3661], ["N", 0.8333, 0.5, 0.3661], ["N", 0.0, 0.8333, 0.3661], ["N", 1.0, 0.3333, 0.3661], ["H", 0.3333, 1.0, 0.3442], ["H", 0.1667, 0.1667, 0.3442], ["H", 0.3333, 0.5, 0.3442], ["H", 0.5, 0.8333, 0.3442], ["H", 0.6667, 0.6667, 0.3442], ["H", 0.6667, 0.1667, 0.3442], ["H", 0.8333, 0.5, 0.3442], ["H", 0.0, 0.8333, 0.3442], ["H", 1.0, 0.3333, 0.3442], ["Ga", 0.9795, 0.4887, 0.0001], ["Ga", 0.1627, 0.8299, 0.9961], ["Ga", 0.0031, 0.0042, 0.0006], ["Ga", 0.1726, 0.3351, 0.0015], ["Ga", 0.3216, 0.6633, 0.9992], ["Ga", 0.3358, 0.1674, 0.9974], ["Ga", 0.5089, 0.4965, 0.0011], ["Ga", 0.6496, 0.8173, 0.9995], ["Ga", 0.5081, 0.9991, 0.9971], ["Ga", 0.6835, 0.3388, 0.0012], ["Ga", 0.8348, 0.6732, 0.0019], ["Ga", 0.8322, 0.1623, 0.008], ["N", 0.1514, 0.6589, 0.0128], ["N", 0.3357, 0.9965, 0.0106], ["N", 0.1715, 0.1683, 0.0147], ["N", 0.3403, 0.5036, 0.0137], ["N", 0.4906, 0.8301, 0.0139], ["N", 0.5066, 0.3262, 0.0135], ["N", 0.667, 0.6657, 0.0155], ["N", 0.825, 0.9908, 0.0132], ["N", 0.6667, 0.1653, 0.0147], ["N", 0.8318, 0.5079, 0.017], ["N", 0.0049, 0.8388, 0.0138], ["N", 0.0006, 0.3322, 0.014], ["Ga", 0.1647, 0.6668, 0.0548], ["Ga", 0.3333, 0.9992, 0.0536], ["Ga", 0.1683, 0.1668, 0.0558], ["Ga", 0.3355, 0.5018, 0.0554], ["Ga", 0.4982, 0.8331, 0.0553], ["Ga", 0.5002, 0.3317, 0.0553], ["Ga", 0.6667, 0.6663, 0.0564], ["Ga", 0.8321, 0.9959, 0.0562], ["Ga", 0.6636, 0.166, 0.0567], ["Ga", 0.8334, 0.5016, 0.0574], ["Ga", 0.0017, 0.8336, 0.0554], ["Ga", 0.0024, 0.3357, 0.0567], ["N", 0.0, 0.5, 0.0696], ["N", 0.1667, 0.8333, 0.0696], ["N", 0.0, 0.0, 0.0696], ["N", 0.1667, 0.3333, 0.0696], ["N", 0.3333, 0.6667, 0.0696], ["N", 0.3333, 0.1667, 0.0696], ["N", 0.5, 0.5, 0.0696], ["N", 0.6667, 0.8333, 0.0696], ["N", 0.5, 0.0, 0.0696], ["N", 0.6667, 0.3333, 0.0696], ["N", 0.8333, 0.6667, 0.0696], ["N", 0.8333, 0.1667, 0.0696], ["Ga", 0.0, 0.5, 0.1117], ["Ga", 0.1667, 0.8333, 0.1117], ["Ga", 0.0, 0.0, 0.1117], ["Ga", 0.1667, 0.3333, 0.1117], ["Ga", 0.3333, 0.6667, 0.1117], ["Ga", 0.3333, 0.1667, 0.1117], ["Ga", 0.5, 0.5, 0.1117], ["Ga", 0.6667, 0.8333, 0.1117], ["Ga", 0.5, 0.0, 0.1117], ["Ga", 0.6667, 0.3333, 0.1117], ["Ga", 0.8333, 0.6667, 0.1117], ["Ga", 0.8333, 0.1667, 0.1117], ["N", 0.1667, 0.6667, 0.1254], ["N", 0.3333, 1.0, 0.1254], ["N", 0.1667, 0.1667, 0.1254], ["N", 0.3333, 0.5, 0.1254], ["N", 0.5, 0.8333, 0.1254], ["N", 0.5, 0.3333, 0.1254], ["N", 0.6667, 0.6667, 0.1254], ["N", 0.8333, 1.0, 0.1254], ["N", 0.6667, 0.1667, 0.1254], ["N", 0.8333, 0.5, 0.1254], ["N", 0.0, 0.8333, 0.1254], ["N", 1.0, 0.3333, 0.1254], ["Ga", 0.1667, 0.6667, 0.1675], ["Ga", 0.3333, 1.0, 0.1675], ["Ga", 0.1667, 0.1667, 0.1675], ["Ga", 0.3333, 0.5, 0.1675], ["Ga", 0.5, 0.8333, 0.1675], ["Ga", 0.5, 0.3333, 0.1675], ["Ga", 0.6667, 0.6667, 0.1675], ["Ga", 0.8333, 1.0, 0.1675], ["Ga", 0.6667, 0.1667, 0.1675], ["Ga", 0.8333, 0.5, 0.1675], ["Ga", 0.0, 0.8333, 0.1675], ["Ga", 1.0, 0.3333, 0.1675], ["N", 0.0, 0.5, 0.1813], ["N", 0.1667, 0.8333, 0.1813], ["N", 0.0, 0.0, 0.1813], ["N", 0.1667, 0.3333, 0.1813], ["N", 0.3333, 0.6667, 0.1813], ["N", 0.3333, 0.1667, 0.1813], ["N", 0.5, 0.5, 0.1813], ["N", 0.6667, 0.8333, 0.1813], ["N", 0.5, 0.0, 0.1813], ["N", 0.6667, 0.3333, 0.1813], ["N", 0.8333, 0.6667, 0.1813], ["N", 0.8333, 0.1667, 0.1813], ["Ga", 0.0, 0.5, 0.2234], ["Ga", 0.1667, 0.8333, 0.2234], ["Ga", 0.0, 0.0, 0.2234], ["Ga", 0.1667, 0.3333, 0.2234], ["Ga", 0.3333, 0.6667, 0.2234], ["Ga", 0.3333, 0.1667, 0.2234], ["Ga", 0.5, 0.5, 0.2234], ["Ga", 0.6667, 0.8333, 0.2234], ["Ga", 0.5, 0.0, 0.2234], ["Ga", 0.6667, 0.3333, 0.2234], ["Ga", 0.8333, 0.6667, 0.2234], ["Ga", 0.8333, 0.1667, 0.2234], ["N", 0.1667, 0.6667, 0.2371], ["N", 0.3333, 1.0, 0.2371], ["N", 0.1667, 0.1667, 0.2371], ["N", 0.3333, 0.5, 0.2371], ["N", 0.5, 0.8333, 0.2371], ["N", 0.5, 0.3333, 0.2371], ["N", 0.6667, 0.6667, 0.2371], ["N", 0.8333, 1.0, 0.2371], ["N", 0.6667, 0.1667, 0.2371], ["N", 0.8333, 0.5, 0.2371], ["N", 0.0, 0.8333, 0.2371], ["N", 1.0, 0.3333, 0.2371], ["H", 0.3333, 1.0, 0.2591], ["H", 0.1667, 0.1667, 0.2591], ["H", 0.3333, 0.5, 0.2591], ["H", 0.5, 0.8333, 0.2591], ["H", 0.6667, 0.6667, 0.2591], ["H", 0.6667, 0.1667, 0.2591], ["H", 0.8333, 0.5, 0.2591], ["H", 0.0, 0.8333, 0.2591], ["H", 1.0, 0.3333, 0.2591], ["O", 0.5847, 0.6182, 0.9093], ["O", 0.6664, 0.2818, 0.9137], ["La", 0.3805, 0.0181, 0.9297], ["Sm", 0.0309, 0.1146, 0.8062], ["La", 0.6475, 0.3043, 0.7245], ["O", 0.5664, 0.024, 0.9585], ["O", 0.5497, 0.8257, 0.7614], ["Sm", 0.9141, 0.6722, 0.7573], ["O", 0.8357, 0.433, 0.8405], ["O", 0.5113, 0.3338, 0.8533], ["O", 0.7054, 0.6374, 0.8395], ["O", 0.8305, 0.1924, 0.8787], ["O", 0.3269, 0.1627, 0.958], ["O", 0.1471, 0.5107, 0.698], ["O", 0.9754, 0.1876, 0.7653], ["O", 0.5655, 0.4674, 0.708], ["La", 0.6578, 0.9966, 0.6748], ["O", 0.1537, 0.8267, 0.9559], ["O", 0.5312, 0.5092, 0.79], ["O", 0.8692, 0.6249, 0.7089], ["Sm", 0.1597, 0.1835, 0.932], ["O", 0.1738, 0.0115, 0.9086], ["O", 0.1736, 0.8843, 0.8489], ["La", 0.864, 0.3148, 0.7885], ["O", 0.7579, 0.7448, 0.7609], ["O", 0.6345, 0.1931, 0.8139], ["O", 0.359, 0.7907, 0.9111], ["Sm", 0.3614, 0.8202, 0.8613], ["O", 0.0579, 0.9552, 0.7686], ["O", 0.0595, 0.5038, 0.7609], ["La", 0.0331, 0.6806, 0.6756], ["Sm", 0.4919, 0.5207, 0.8673], ["Sm", 0.6626, 0.4369, 0.8139], ["La", 0.3382, 0.6177, 0.6643], ["Sm", 0.5435, 0.6001, 0.7444], ["La", 0.0861, 0.3713, 0.8689], ["La", 0.8008, 0.9693, 0.7478], ["O", 0.2888, 0.3666, 0.8957], ["O", 0.8272, 0.3825, 0.9695], ["O", 0.7598, 0.4483, 0.768], ["O", 0.3163, 0.5175, 0.7615], ["O", 0.1845, 0.3693, 0.6446], ["O", 0.4871, 0.6784, 0.7029], ["O", 0.1234, 0.9355, 0.6944], ["Sm", 0.9674, 0.8474, 0.9319], ["O", 0.4982, 0.5085, 0.6471], ["O", 0.0022, 0.0224, 0.9623], ["La", 0.2722, 0.1222, 0.863], ["O", 0.2888, 0.8906, 0.7561], ["O", 0.1842, 0.3411, 0.963], ["O", 0.7065, 0.141, 0.7538], ["La", 0.7008, 0.4973, 0.9316], ["Sm", 0.5166, 0.0283, 0.7805], ["La", 0.6035, 0.7495, 0.8124], ["Sm", 0.1317, 0.6404, 0.924], ["O", 0.2478, 0.1361, 0.8124], ["O", 0.8583, 0.1262, 0.6422], ["O", 0.5389, 0.0521, 0.6411], ["Sm", 0.8252, 0.9995, 0.8656], ["O", 0.3161, 0.81, 0.6912], ["Sm", 0.6848, 0.6634, 0.6784], ["O", 0.7968, 0.8995, 0.697], ["O", 0.1447, 0.6135, 0.8681], ["O", 0.0375, 0.4051, 0.9173], ["Sm", 0.9765, 0.3256, 0.6697], ["O", 0.9907, 0.502, 0.642], ["O", 0.4244, 0.1591, 0.6987], ["O", 0.068, 0.3454, 0.8165], ["O", 0.5811, 0.7503, 0.9639], ["O", 0.8041, 0.9707, 0.8136], ["Sm", 0.352, 0.3069, 0.7797], ["O", 0.4399, 0.0464, 0.8786], ["O", 0.3207, 0.761, 0.6338], ["O", 0.9306, 0.6514, 0.9067], ["La", 0.601, 0.8469, 0.9214], ["O", 0.6386, 0.8157, 0.644], ["Sm", 0.1905, 0.9016, 0.8011], ["La", 0.2097, 0.5802, 0.8025], ["O", 0.8425, 0.6887, 0.6451], ["O", 0.0566, 0.1335, 0.8559], ["La", 0.8264, 0.2316, 0.9309], ["La", 0.9982, 0.0051, 0.6686], ["Sm", 0.6512, 0.2281, 0.8643], ["O", 0.522, 0.4643, 0.9629], ["O", 0.3656, 0.836, 0.8111], ["La", 0.3183, 0.7203, 0.7344], ["O", 0.8425, 0.9732, 0.9134], ["O", 0.4542, 0.1896, 0.7629], ["O", 0.2636, 0.631, 0.9618], ["O", 0.0208, 0.6833, 0.8022], ["La", 0.3558, 0.3186, 0.6824], ["Sm", 0.2396, 0.0446, 0.7341], ["La", 0.3777, 0.5269, 0.9404], ["O", 0.0522, 0.194, 0.6953], ["La", 0.963, 0.6624, 0.8549], ["O", 0.3773, 0.5887, 0.8368], ["Sm", 0.1207, 0.3567, 0.7356], ["Sm", 0.3345, 0.9884, 0.664], ["O", 0.2762, 0.2736, 0.7343], ["O", 0.8366, 0.6737, 0.9629], ["O", 0.3014, 0.1649, 0.6436], ["O", 0.1294, 0.864, 0.64], ["O", 0.5889, 0.8466, 0.865], ["O", 0.7656, 0.2268, 0.6924]]}, "definitions": "The barrier for holes is the channel's valence edge less the insulator's, and that for electrons is the insulator's conduction edge less the channel's. By our own rule, the glass's valence edge passes over one filled level for every 20 anions, which in oxides usually puts it 0.2 to 0.7 eV under the highest, and with nitrogen can put it further. Its conduction edge passes over up to as many empty levels that are spread over fewer than ten atoms.", "run_times": ["r²SCAN and HSE06 on the channel's crystal in our DFT code (4 atoms): 11 s on 16 vCPUs (Intel Xeon).", "melt, quench and vibrations of the glass with PET-MAD, 6 runs (95 atoms): 1,414 to 2,015 s each on 4 vCPUs (AMD EPYC).", "r²SCAN relaxation of the glass in our DFT code, 6 runs (95 atoms): 332 to 1,106 s each on 16 vCPUs (Intel Xeon).", "levels of the glass in our DFT code, once with HSE06 and twice with dielectric-dependent PBE0, 6 runs (95 atoms): 405 to 576 s each on 16 vCPUs (Intel Xeon).", "melt and quench of the insulator on the channel with PET-MAD, 10 runs (272 atoms): 841 to 1,545 s each on 16 vCPUs (AMD EPYC, Intel Xeon).", "r²SCAN relaxation of the stack in our DFT code, 10 runs (362 atoms): 567 to 1,617 s each on 16 vCPUs (Intel Xeon)."]}